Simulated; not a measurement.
{"material": "amorphous Co₅₉Ni₂₂Hf₁₉", "nominal_atomic_percent": {"Co": 59.0, "Hf": 19.0, "Ni": 22.0}, "how_its_cells_were_made": "The learned potential PET-OMat-S 1.0 cooled 4 melts of about 100 atoms (starting temperature 1800 to 2000 K) at 14 to 16 K/ps, with its pressure corrected to DFT's, to 45% of their starting temperature, and then to 300 K in a few ps. VASP, in r²SCAN at one k-point, with collinear spin from a ferromagnetic start, then relaxed each glass's atoms and volume at 0 K. So fast a quench leaves more disorder than a real glass has, and the composition may really crystallise or unmix.", "cell": "Number 2 of 4. One cell's values scatter about the glass's.", "atoms_in_the_cell": {"Co": 60, "Hf": 19, "Ni": 22}, "structure": {"method": "A learned potential's quench, relaxed in r²SCAN by VASP.", "cubic_cell_side_angstrom": 10.847, "positions_angstrom": {"Co": [[0.2, 1.16, 10.29], [3.06, 3.14, 7.07], [0.64, 0.2, 7.55], [3.14, 9.38, 10.62], [10.31, 2.37, 8.3], [5.2, 5.91, 4.23], [5.72, 6.33, 9.04], [9.01, 4.17, 1.29], [2.34, 8.05, 8.39], [5.2, 4.44, 10.6], [4.03, 3.93, 3.43], [9.76, 5.29, 8.99], [9.0, 0.58, 9.09], [2.59, 0.97, 6.34], [1.99, 2.23, 1.21], [10.36, 3.46, 4.12], [6.77, 1.43, 9.82], [2.9, 5.65, 7.87], [2.67, 0.81, 10.41], [10.09, 1.17, 3.84], [0.59, 6.36, 7.33], [6.47, 0.6, 1.56], [4.49, 8.5, 7.26], [1.01, 4.1, 8.05], [6.18, 2.21, 3.38], [10.12, 6.43, 5.32], [8.93, 8.79, 5.75], [3.83, 4.77, 5.65], [2.43, 9.48, 6.38], [8.31, 6.5, 1.59], [4.99, 0.06, 10.34], [5.12, 6.39, 6.69], [10.17, 6.34, 0.2], [9.96, 9.53, 10.57], [4.78, 4.38, 8.08], [1.84, 1.92, 8.58], [0.27, 8.65, 6.81], [10.72, 7.83, 9.03], [5.04, 0.16, 3.65], [5.13, 1.77, 7.33], [9.15, 6.98, 7.39], [5.23, 8.63, 9.5], [10.72, 2.43, 2.03], [3.32, 4.51, 1.25], [6.6, 7.51, 2.93], [6.21, 6.75, 0.51], [3.52, 10.54, 8.37], [8.32, 8.93, 1.51], [1.24, 8.1, 10.84], [6.95, 7.87, 7.49], [6.66, 3.57, 9.0], [4.49, 10.64, 5.94], [1.19, 9.94, 9.36], [7.03, 2.91, 0.69], [8.36, 2.48, 2.69], [9.07, 9.37, 8.11], [1.25, 6.01, 9.62], [7.4, 5.43, 7.76], [6.46, 0.99, 5.59], [7.71, 5.07, 10.44]], "Hf": [[0.45, 3.85, 10.74], [1.01, 8.17, 4.25], [6.2, 3.82, 5.8], [5.36, 9.05, 1.36], [10.53, 5.68, 2.83], [9.33, 4.16, 6.57], [3.61, 6.7, 10.46], [6.33, 4.74, 2.27], [7.42, 6.68, 5.25], [6.53, 10.41, 7.91], [7.61, 10.35, 3.62], [1.04, 10.46, 1.6], [1.38, 4.75, 5.4], [8.93, 0.8, 0.89], [4.56, 2.25, 1.21], [2.05, 1.87, 3.87], [4.32, 8.29, 4.38], [8.08, 7.63, 9.82], [9.26, 0.5, 6.34]], "Ni": [[7.69, 2.12, 7.5], [8.99, 7.73, 3.53], [8.23, 2.42, 4.97], [8.84, 2.93, 9.94], [2.68, 7.1, 6.06], [4.34, 2.15, 5.03], [4.38, 6.61, 2.1], [2.66, 8.39, 2.11], [0.66, 10.68, 5.13], [0.58, 2.32, 6.14], [2.67, 6.17, 3.67], [2.87, 4.03, 9.73], [10.65, 8.11, 1.81], [6.45, 9.26, 5.54], [3.53, 0.0, 1.79], [2.72, 10.23, 3.97], [1.6, 4.09, 2.73], [1.7, 6.27, 1.39], [10.03, 9.83, 3.36], [8.32, 4.7, 3.96], [7.32, 10.01, 10.44], [4.33, 2.26, 9.39]]}}, "density": {"method": "The volume that VASP's r²SCAN gave after the learned potential's quench.", "known_error": "Against 31 measured amorphous metals it was 3% high on average, and its root-mean-square error in a change was 9%.", "g_per_cm3": 10.7}}